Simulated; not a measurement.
{"formula": "SbO(AsO4)", "space_group": "P2_12_12_1", "property": "point defect", "of": {"defect": "As vacancy"}, "method": {"name": "r²SCAN supercell at one k-point, searched from several starting structures in PBEsol, corrected for its size, and set against HSE06's band edges", "program": "VASP 6.6.1, with our DFT code for the band edges and the permittivity, and pydefect 0.10.1 for the correction", "known_error": "This sort of defect wasn't checked systematically, but donors' levels deeper than 0.1 eV were 0.4 eV from measured ones on average, and anion vacancies' 0.6 eV; formation energies were 0.5 eV off for Schottky and Frenkel pairs, nearly all in halides, and a like calculation of neutral oxygen vacancies was 0.8 eV off."}, "notes": ["Charges from +3 to −5 were calculated, in a supercell of 56 atoms whose images lie 9.8 Å apart. There, at one mean-value k-point, away from Γ, VASP relaxed 76 defect structures with PBEsol, and then, with r²SCAN, the best at each charge that the defect held. A relaxation stops, often at its first step in the second functional, once it is predicted to gain under 4 meV more in the first or 8 meV in the second, and that gain is counted. One that runs out of steps may have up to 50 meV left. The size correction (after Kumagai and Oba) uses a static permittivity of 6.5 to 8.4 by axis.", "Only the nearest neighbours are listed, so longer bonds may be left out.", "The remaining notes are on the crystal's structure and ground state.", "The gap in r²SCAN is typically 20 to 30% too narrow, by our tests."], "caution": "Some of these results are doubtful; see the notes after them.", "values": {"stable_charges": null, "transition_levels": null, "formation_energy_with_fermi_level_at_valence_band_top_eV": null, "formation_energy_with_fermi_level_in_mid_gap_eV": null}, "structure": {"cell": {"a": 4.923, "b": 8.789, "c": 9.215}, "sites": [["Sb", "4a", 0.1171, 0.152, 0.3972], ["As", "4a", 0.1069, 0.5291, 0.7879], ["O", "4a", 0.0503, 0.5011, 0.9675], ["O", "4a", 0.0797, 0.8243, 0.0283], ["O", "4a", 0.1778, 0.6123, 0.2454], ["O", "4a", 0.1869, 0.0201, 0.8061], ["O", "4a", 0.2226, 0.706, 0.7494]], "relaxed_in": "r²SCAN", "starting_structure": "a calculated one from the Materials Project"}, "ground_state": {"method": "r²SCAN", "program": "our DFT code", "energy_above_hull_meV_per_atom": 0, "magnetic_order": "none"}, "notes_on_the_results": {"notes": ["The band edges are HSE06's, by our DFT code, 4.0 eV apart. Aligned by the mean electrostatic potential, HSE06's valence-band top lies 0.89 eV below r²SCAN's, and its conduction-band bottom 0.34 eV above r²SCAN's, whose gap is 2.74 eV with the supercell's settings. These values leave out spin–orbit coupling, which hardly changes the ground state's gap. Unless it is said below, a deep level stays put while those edges move, so its depth changes by that edge's shift.", "The defect's levels aren't settled, since at a charge of −1 and −4 the whole cell rearranged. Started from the same rearrangement, the perfect supercell gains nothing that matters in PBEsol, so the rearrangement is the defect's own, and reaches too far for this cell.", "The study goes on without counting those runs of the defect, so none of the numbers below is settled. As the Fermi level rises through the gap, the defect's charge goes from +3 to +2, then +1, then 0, then −1, then −2, then −3. (+3/+2) lies 1.05 eV above the valence-band top and 2.92 eV below the conduction-band bottom. (+2/+1) lies 1.68 eV above the valence-band top and 2.29 eV below the conduction-band bottom. (+1/0) lies 2.34 eV above the valence-band top and 1.63 eV below the conduction-band bottom. (0/−1) lies 2.87 eV above the valence-band top and 1.10 eV below the conduction-band bottom. (−1/−2) lies 3.59 eV above the valence-band top and 0.38 eV below the conduction-band bottom. (−2/−3) lies 3.72 eV above the valence-band top and 0.25 eV below the conduction-band bottom.", "At a charge of −3, one O atom nearby moves 1.2 Å away from the site, and then has 1 As at 1.90 Å and 1 Sb at 1.93 Å, while 4 other O atoms move 0.7 to 1.1 Å, and two O have formed a bond of 1.40 Å. At a charge of −2, with one unpaired electron and 89% of the atoms' spin on two O, one O atom nearby moves 1.3 Å, and then has 1 O at 1.31 Å, while 4 other O atoms move 0.7 to 1.1 Å away from the site. At a charge of −1, one O atom nearby moves 2.6 Å, into the empty site, and then has 2 O at 1.33 to 1.53 Å. At a charge of 0, with one unpaired electron and 84% of the atoms' spin on two O, one O atom nearby moves 1.2 Å, and then has 1 O at 1.32 Å, while 2 other O atoms move 0.7 to 0.9 Å, and 4 atoms have between them formed 2 O–O bonds of 1.32 to 1.42 Å. At a charge of +1, one O atom nearby moves 2.3 Å, into the empty site, and then has 2 O at 1.43 to 1.47 Å, while one other O atom moves 1.8 Å, and 4 atoms have between them formed 3 O–O bonds of 1.43 to 1.47 Å.", "Formation energy, not settled: 7.20 eV with the Fermi level in mid-gap (2.48 eV at the valence-band top and 5.83 eV at the conduction-band bottom), under the conditions of growth that favour the defect most, with a chemical potential, counted from the element at 0 K, of −1.93 eV for As, in equilibrium with O₂ gas at 1000 K and 1 bar and solid SbO₂ from the Materials Project. Under the conditions that favour it least, it costs 0.82 eV more.", "At a charge of +2 the defect can capture an electron from the conduction-band bottom, which frees 2.29 eV. Its luminescence isn't settled, since its levels aren't, so these numbers are only for information. The atoms then rearrange, by 17.2 amu^½ Å in mass-weighted distance, and give 1.31 eV to phonons, so the emission peaks at 0.98 eV. Of that relaxation, 0.32 eV is the correction for the cell's size, mostly for the ions' polarisation beyond it. The motion and its forces are only those within the cell. An atom moves by 1.5 Å or more, so that distance is too long if a like site lies nearer. By the forces that set off that motion, the phonons' mean energy is 50 meV, and so the Huang–Rhys factor is 26. That makes the band 0.60 eV wide at half its height in the cold, and 0.70 eV at 300 K. The two states' parabolas cross 0.18 eV up, which is the classical barrier to capture without light. Any error in HSE06's gap passes into these energies.", "At a charge of +3, −1 and −4 at least one starting structure didn't settle, or rearranged the whole cell, and is left out. At a charge of −3 or above, the vacancy's holes can bond the anions around it in many ways. So further starting structures brought those anions together, or moved one towards the empty site. The most promising new structures, if any, were also relaxed in r²SCAN, and count where it finds them clearly lower. A still lower one isn't ruled out. That near the conduction-band bottom, and at so high a charge, (−2/−3) may not lie in the gap at all, given the error of the correction for the cell's size.", "These further numbers aren't settled. States at a charge of −1 and −4 aren't counted, since the whole cell rearranged. If they are counted, then by r²SCAN's own states, at +3, +2, +1, 0, −1, −2, −3, −4 and −5, (0/−1) lies 1.50 eV below the conduction-band bottom, (−1/−3) lies 0.11 eV below the conduction-band bottom and the uncounted state at a charge of −4 misses being stable by 0.71 eV.", "The remaining notes are on the crystal's structure and ground state.", "Only estimates put some other structures of this formula higher, so one may still be lower. They rest partly on a stored DFT result in our DFT code's r²SCAN+rVV10, shifted by a fit to the scale of our DFT code's r²SCAN, and partly on a structure that a learned potential relaxed, and DFT didn't."]}, "run_times": {"this_property": ["Our DFT code, r²SCAN single point (28 atoms, 24 k-points): 16 s on 4 vCPUs (AMD EPYC).", "Our DFT code, HSE06 single point with band energies (28 atoms, 45 k-points, bands at 1 k-point): 3.5 min on 16 vCPUs (AMD EPYC).", "Our DFT code, r²SCAN single point with band energies (28 atoms, 54 k-points, bands at 4 k-points): 37 s on 4 vCPUs (AMD EPYC).", "Our DFT code, r²SCAN DFPT Γ-point phonons, permittivity and Born charges with their ground state (28 atoms, 54 k-points, further k-points of its own for the field's response): 2.5 min on 16 vCPUs (AMD EPYC).", "pydefect, finite-size charge corrections, 92 runs: 1 to 3 s each on 4 vCPUs, summing to 3.1 min.", "Its runs, timed or not, include those on the perfect crystal, and any on an element, but not those behind its hull of competing phases."]}}